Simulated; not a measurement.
{"formula": "Co3TeO8", "space_group": "C2/m", "property": "band gap", "method": {"name": "HSE06, without phonons or spin–orbit coupling, but for the values that name the coupling", "program": "dft", "known_error": "In our tests on 44 magnetic insulators of 3d metals, HSE06 missed the measured gap, mostly an edge of absorption, by 0.7 eV on average, and was usually too wide."}, "notes": ["Those differ slightly, which adds to the error of any difference between the runs, and can by itself fail a check.", "Whether the gap is direct is judged in the zone of the magnetic cell, which is twice as large as the crystal's primitive cell and folds its bands.", "That is with the moments along c, and is only an estimate, since a magnet's band edges may be other states in the two methods.", "The remaining notes are on the crystal's structure and ground state.", "r²SCAN+U+rVV10 can choose the wrong magnetic order, or give one to a crystal that really has none."], "values": {"band_gap_eV": 2.13, "gap_type": "indirect", "least_direct_gap_eV": 2.28, "band_gap_with_spin_orbit_eV": 2.12, "sizes_of_the_largest_moments_within_atomic_spheres_μB": {"Co": 0.94}}, "structure": {"cell": {"a": 9.924, "b": 5.778, "c": 5.553, "beta": 127.29}, "sites": [["Co", "2a", 0, 0, 0], ["Co", "4e", 0.25, 0.25, 0], ["Te", "2b", 0, 0.5, 0], ["O", "4i", 0.2303, 0, 0.199], ["O", "4i", 0.2575, 0, 0.7799], ["O", "8j", 0.0085, 0.2459, 0.7781]], "relaxed_in": "r²SCAN+U+rVV10 (U = 2.3 eV on Co)", "starting_structure": "a calculated one from the Materials Project"}, "ground_state": {"method": "r²SCAN+U+rVV10", "program": "dft", "energy_above_hull_meV_per_atom": 141, "band_gap_eV": 1.04, "band_gap_with_spin_orbit_eV": 1.03, "magnetic_order": "antiferromagnetic"}, "notes_on_the_results": {"notes": ["The gap with spin–orbit coupling is HSE06's, less the 0.01 eV that the coupling takes from the gap in r²SCAN+U+rVV10 on this structure.", "The remaining notes are on the crystal's structure and ground state.", "The crystal's structure is within 0.1 Å of space group R-3m.", "Another structure of this formula, one from the Materials Project in space group P6_3mc, lies 45 meV per atom below the crystal."]}, "run_times": {"this_property": ["HSE06 single point with band energies (24 atoms, 30 k-points, bands at 5 k-points, spin-polarised): 3.5 min on 16 vCPUs (Intel Xeon).", "PBEsol+U single point (24 atoms, 15 k-points, spin-polarised): 19 s on 4 vCPUs (Intel Xeon).", "PBEsol+U single point (24 atoms, 15 k-points, spin-polarised): 23 s on 16 vCPUs (Intel Xeon).", "PBEsol+U search for the lowest filling of the orbitals (24 atoms, 15 k-points, spin-polarised, light settings): 6.5 min on 4 vCPUs (Intel Xeon).", "HSE06 single point with band energies (24 atoms, 30 k-points, bands at 5 k-points, spin-polarised): 22 min on 16 vCPUs (Intel Xeon).", "Together these used 7.4 vCPU-hours."]}}